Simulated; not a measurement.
{"formula": "BiAlSbO6", "space_group": "P-31c", "property": "plasma frequency and Fermi velocity", "method": {"name": "r²SCAN", "program": "The DFT code and BoltzTraP2 26.3.1", "known_error": "In our tests on 28 metals, its plasma frequencies missed the measured ones by 13% in the median and were mostly too high, most of all in the magnets Fe and FeSn, at 1.7 and 2.6 times the measured."}, "notes": ["The sums over the Fermi surface are at 300 K, without spin–orbit coupling. The plasma frequency is Drude's, unscreened. All electrons are taken to have one mean free path λ, which isn't calculated. Correlations that make electrons heavier are left out.", "The remaining notes are on the crystal's structure and ground state.", "By the formula's charges, its Bi or Sb has a partly filled s shell, so in the real crystal those ions may split into two valences and open a gap. In our tests BaBiO₃, SrBiO₃ and BiO₂ were metals with one Bi site, but had gaps in lower forms with two."], "caution": "Some of these results are doubtful; see the notes after them.", "values": {"plasma_frequency_eV": 2.56, "rms_fermi_velocity_1e5_m_per_s": 3.55, "resistivity_times_mean_free_path_1e-16_ohm_m2": 28.3, "lowest_plasma_frequency_eV": 2.33, "highest_plasma_frequency_eV": 2.97, "resistivity_times_mean_free_path_along_best_axis_1e-16_ohm_m2": 22.4, "resistivity_times_mean_free_path_along_worst_axis_1e-16_ohm_m2": 32.6}, "structure": {"cell": {"a": 5.117, "c": 9.436}, "sites": [["Bi", "2b", 0, 0, 0], ["Al", "2c", "1/3", "2/3", 0.25], ["Sb", "2d", "2/3", "1/3", 0.25], ["O", "12i", 0.0106, 0.368, 0.1392]], "relaxed_in": "r²SCAN", "starting_structure": "a calculated one from the Alexandria database"}, "ground_state": {"method": "r²SCAN", "program": "dft", "energy_above_hull_meV_per_atom": 70, "magnetic_order": "none"}, "notes_on_the_results": {"notes": ["The plasma frequency is 2.33 eV in the ab plane and 2.97 along c, with a root mean square of 2.56. On their own k-mesh, these sums have 0.24 states per eV and atom at the Fermi level.", "The resistivity times λ is 32.6 × 10⁻¹⁶ Ω m² in the ab plane and 22.4 along c, with a harmonic mean of 28.3.", "A check of the slopes at some points suggests that the interpolation makes the plasma frequency about 6% too low."]}, "run_times": {"this_property": ["r²SCAN single point with band energies, 27 runs (18 atoms, 320 k-points): from 9 s (bands at 50 k-points) to 52 s (bands at 1,292 k-points) on 16 vCPUs (AMD EPYC), summing to 15 min.", "BoltzTraP2, band interpolation and Boltzmann transport, 5 runs (18 atoms, 2 bands): from 2 s (50 irreducible k-points) to 25 s (2,261 irreducible k-points) on 4 vCPUs, summing to 36 s.", "BoltzTraP2, band interpolation and Boltzmann transport, 2 runs (18 atoms, 2 bands): 2.3 min (6,214 irreducible k-points) and 12 min (12,914 irreducible k-points) on 32 vCPUs.", "Together these used 12 vCPU-hours."]}}